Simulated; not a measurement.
{"formula": "NiSnS", "space_group": "Pca2_1", "property": "orbital make-up of the electronic states", "method": {"name": "r²SCAN, with Löwdin's projections of the states", "program": "our DFT code", "known_error": "In our tests on 61 crystals, our DFT code and VASP agreed within 0.05 eV on a centre and 1 point on a share nine times in ten, but another choice of orbitals often changes a share by 10 to 60% of itself, and typically moves a centre by 0.1 eV, or by 0.3 for an early metal's d and 0.7 for a metal's p."}, "notes": ["Our DFT code projects the states on free atoms' orbitals, made orthogonal by Löwdin's method, and our own script averages over energy, so counts and shares are approximate.", "A shell's centre is the mean energy of the middle 80% of its filled states, over all its element's atoms, and its marks are the means around their 10% and 90% points. Its count includes its share of the bonds, so a formally empty shell has one too.", "Energies are from the Fermi level, and states are counted down to −12 eV, or −17 for Sn 5s, Sn 5p and S 3p. A shell may have gaps between its marks, so its centre is a mean and needn't be a level. Weight in a distant band can pull a mark far out, and the centre too.", "Densities of states are of both spins, and are converged to about 5%, except beside narrow peaks and in dips. Those at the Fermi level are averaged over about 0.1 eV, so beside a steep edge they take in its tail.", "The rest of the states lies in shells that aren't named, such as most elements' outer s, or in no orbital, as between the atoms. Most metals' empty p shells aren't projected on, so their neighbours' counts and shares take in part of that weight.", "These states are calculated without spin–orbit coupling, which would split Sn 5p."], "caution": "The crystal's structure or ground state is in some doubt; see the notes after the results.", "structure": {"cell": {"a": 5.903, "b": 5.883, "c": 5.884}, "sites": [["Ni", "4a", 0.0193, 0.219, 0], ["Sn", "4a", 0.1227, 0.6324, 0.1163], ["S", "4a", 0.1266, 0.1219, 0.366]], "relaxed_in": "r²SCAN", "starting_structure": "a calculated one from the Alexandria database"}, "values": {"filled_shells": {"Ni 3d": {"electrons_per_atom": 8.8, "centre_eV": -2.14, "lower_mark_eV": -4.0, "upper_mark_eV": -1.2}, "Sn 5s": {"electrons_per_atom": 1.5, "centre_eV": -7.17, "lower_mark_eV": -10.1, "upper_mark_eV": -3.0}, "Sn 5p": {"electrons_per_atom": 2.4, "centre_eV": null, "lower_mark_eV": null, "upper_mark_eV": -1.0}, "S 3p": {"electrons_per_atom": 4.6, "centre_eV": -4.1, "lower_mark_eV": -6.8, "upper_mark_eV": -1.1}}, "states_at_the_fermi_level_per_eV_per_atom": 0.099, "mean_states_per_eV_per_atom_in_ranges_from_the_fermi_level": {"−1.5 to 0 eV": 0.65, "−0.3 to 0 eV": 0.13, "0 to 0.3 eV": 0.1, "0 to 1.5 eV": 0.32}, "shares_at_the_fermi_level_percent": {"Ni 3d": 49, "S 3p": 25, "Sn 5p": 14, "Sn 5s": 6, "the rest": 6}, "states_at_the_fermi_level_per_eV_per_atom_of_its_element": {"Ni 3d": 0.15, "Sn 5s": 0.019, "Sn 5p": 0.042, "S 3p": 0.073}}, "ground_state": {"method": "r²SCAN", "program": "our DFT code", "energy_above_hull_meV_per_atom": 6, "magnetic_order": "none"}, "notes_on_the_results": {"notes": ["Part of Sn 5p lies far down, among the s bands, which pull its lower mark down to −10.2 eV, and can pull its centre too, which comes out at −3.80 eV, so neither is given as a value.", "Within 1.5 eV of the Fermi level the density of states, per eV and atom and averaged over about 0.1 eV, is highest (1.52) at the lower end of that range. Within 1.5 eV of the Fermi level it is lowest (0.075) at +0.05 eV.", "The remaining notes are on the crystal's structure and ground state.", "The crystal lies 6 meV per atom above another structure of this formula, one built by analogy with a form of PtSnS, in space group P2_13.", "The ground state's bands, in r²SCAN, touch or overlap only slightly, and that functional can close a real gap."]}, "run_times": {"this_property": ["Our DFT code, r²SCAN single point with density of states (12 atoms, 6×6×6 k-mesh, 11×11×11 k-mesh for the density of states): 51 s on 16 vCPUs (AMD EPYC)."]}}